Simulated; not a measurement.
{"formula": "La8Ir2In", "space_group": "C2/m", "property": "magnetic ground state among collinear orders", "method": {"name": "r²SCAN", "program": "dft", "known_error": "On metals with no moment on V to Ni or in an f shell in our tests, it told rightly whether a magnet has a net moment or is an antiferromagnet in 4 of 7, gave moments to 7 of 18 that have no magnetic order, and made weak magnets' moments several times too large. Its competing phases and elements may have used any of our builds. Put on one zero, their energies agreed within 0.13 meV per atom in nine of ten, but about one magnetic run in fifty ended in another state."}, "notes": ["The moments are spins alone, and a site's is that within a sphere whose radius is about 0.4 of its atom's shortest bond.", "A label such as La1 counts that element's sites, in the structure's order.", "The values with spin–orbit coupling rest on a further run, with no atom moved and the spins started along c. All the others leave it out."], "caution": "Some of these results are doubtful; see the notes after them.", "structure": {"cell": {"a": 8.961, "b": 14.241, "c": 5.702, "beta": 102.96}, "sites": [["La", "4g", 0, 0.253, 0], ["La", "4i", 0.4021, 0, 0.2071], ["La", "8j", 0.2023, 0.1246, 0.5487], ["Ir", "4h", 0, 0.292, 0.5], ["In", "2a", 0, 0, 0]], "relaxed_in": "r²SCAN", "starting_structure": "a calculated one from the Alexandria database"}, "values": {"magnetic_order": "antiferromagnetic", "kind_of_order_is_decided_in_this_method": false, "net_moment_μB_per_formula_unit": 0.0, "site_moments_μB": {"La1": [0.06, -0.06], "La2": [0.16, -0.16]}, "with_spin_orbit": {"sizes_of_spin_moments_μB": {"La": {"from": 0.0, "to": 0.15}}}, "without_it_on_the_same_k_points": {"sizes_of_spin_moments_μB": {"La": {"from": 0.0, "to": 0.15}}}, "list_of_orders": [{"order": "the ground state's order (spins opposed in none of the La2–La2 pairs at 3.41 Å, all at 7.06 Å and half at 7.80 Å)", "energy_meV_per_magnetic_atom": -3.9}, {"order": "spins opposed in all of the La2–La2 pairs at 3.41 Å, all at 7.06 Å and half at 7.80 Å", "energy_meV_per_magnetic_atom": -1.9}, {"order": "parallel spins", "energy_meV_per_magnetic_atom": 0}, {"order": "spins opposed in all of the La2–La2 pairs at 3.41 Å, none at 7.06 Å and none at 7.80 Å", "energy_meV_per_magnetic_atom": 0.4}]}, "ground_state": {"method": "r²SCAN", "program": "dft", "energy_above_hull_meV_per_atom": 89}, "notes_on_the_results": {"notes": ["By their coarse meshes of k-points, the list's energies can be several meV off.", "The magnetic order is undecided, since the lowest states are too close to rank with confidence. One of them has a net moment of 1.4 μB per formula unit, and the values are for another. Spins are parallel out to 5.70 Å, and opposed in all of the La2–La2 pairs at 7.06 Å and in half at 7.80 Å. The spins form (110) layers 1.5 to 6.0 Å apart, two up and two down. DFT often gives a metal weak moments that the real one lacks, so this one's may not be real.", "This is the lowest state found from 13 collinear starts. The list's distances and energies, per magnetic atom, are from rougher runs with fewer k-points, on the structure relaxed from parallel spins. With the full k-points, and relaxed only where that promised a gain, this state lies 2.2 meV per magnetic atom below parallel spins. Relaxing this order promised next to no gain, so its structure is the one to which the parallel start relaxed. The list leaves out further states, from +3.0 up. The atoms that count as magnetic here are 1/4 of the La."]}}